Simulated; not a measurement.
{"formula": "KGdPo2", "space_group": "R-3m", "property": "magnetic ground state among collinear orders", "method": {"name": "r²SCAN+rVV10", "program": "dft", "known_error": "On compounds whose moments are Gd's in our tests, it told rightly whether a magnet has a net moment or is an antiferromagnet in 74 of 88, and gave a net moment to 14 of the 68 antiferromagnets."}, "notes": ["The moments are spins alone, and a site's is that within a sphere whose radius is about 0.4 of its atom's shortest bond.", "The values with spin–orbit coupling rest on a further run, with no atom moved and the spins started along c. All the others leave it out.", "Nearly all the compounds of Po from which the hull is built are copies of like elements' compounds, so a missing competing phase is likelier than usual.", "Without spin–orbit coupling, the gap in r²SCAN+rVV10 of a compound of Pb, Bi or Po can be far wider than the real one, as it is in PbTe and Bi₂Te₃.", "With spin–orbit coupling a gap in r²SCAN+rVV10 is usually too narrow, so it needn't be nearer the real one than the gap without.", "The nearest spins form triangles, whose three spins can't all be opposed. So a non-collinear order, which this search leaves out, may be lower."], "caution": "Some of these results are doubtful; see the notes after them.", "structure": {"cell": {"a": 4.596, "c": 24.858}, "sites": [["K", "3a", 0, 0, 0], ["Gd", "3b", 0, 0, 0.5], ["Po", "6c", 0, 0, 0.2386]], "relaxed_in": "r²SCAN+rVV10", "starting_structure": "a guess, made by putting other elements into another crystal's structure, with its cell estimated from like compounds, by learned potentials and a fit to DFT's volumes"}, "values": {"magnetic_order": "antiferromagnetic", "kind_of_order_is_decided_in_this_method": true, "net_moment_μB_per_formula_unit": 0.0, "site_moments_μB": {"Gd": [7.05, -7.05]}, "with_spin_orbit": {"sizes_of_spin_moments_μB": {"Gd": 7.01}}, "without_it_on_the_same_k_points": {"sizes_of_spin_moments_μB": {"Gd": 7.05}}, "list_of_orders": [{"order": "the ground state's order (spins opposed in 2/3 of the Gd–Gd pairs at 4.59 Å and 2/3 at 8.70 Å)", "energy_meV_per_magnetic_atom": -1.2}, {"order": "spins opposed in 2/3 of the Gd–Gd pairs at 4.59 Å and 1/3 at 8.70 Å", "energy_meV_per_magnetic_atom": -1.2}, {"order": "spins opposed in none of the Gd–Gd pairs at 4.59 Å and all at 8.70 Å", "energy_meV_per_magnetic_atom": -0.2}, {"order": "parallel spins", "energy_meV_per_magnetic_atom": 0}]}, "ground_state": {"method": "r²SCAN+rVV10", "program": "dft", "energy_above_hull_meV_per_atom": 0}, "notes_on_the_results": {"notes": ["By their coarse meshes of k-points, the list's energies can be several meV off.", "Spins are opposed in 2/3 of the Gd–Gd pairs at 4.60 Å. The spins form alternating (012) layers, 3.8 Å apart.", "This is the lowest state found from four collinear starts. The list's distances and energies, per Gd, are from rougher runs with fewer k-points, on the structure relaxed from parallel spins. With the two compared states relaxed and with the full k-points, this state lies 1.2 meV per Gd below parallel spins."]}}